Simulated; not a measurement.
{"formula": "ZrP2O6F2", "space_group": "P-3m1", "property": "lattice thermal conductivity", "of": {"temperature_K": 600}, "method": {"name": "the phonons' Boltzmann equation with three-phonon, four-phonon and isotope scattering, and wave-like tunnelling between branches, on forces from r²SCAN+rVV10", "program": "The DFT code, phono3py 4.13 and FourPhonon 1.3, with our own scripts for the force constants", "known_error": "In our tests near 300 K, some in PBEsol, crystals that were too anharmonic for this method or had imaginary modes came out at 0.3 to 4 times the measured value."}, "notes": ["The crystal is taken as perfectly ordered, and any mixing of its elements on one kind of site, as in a solid solution, would usually lower the conductivity, and greatly if their masses differ widely.", "Wavevectors q are in the reciprocal axes of the conventional cell.", "The remaining notes are on the crystal's structure and ground state.", "The gap in r²SCAN+rVV10 is typically 20 to 30% too narrow, by our tests."], "caution": "Some of these results are doubtful; see the notes after them.", "structure": {"cell": {"a": 5.464, "c": 5.695}, "sites": [["Zr", "1a", 0, 0, 0], ["P", "2d", "1/3", "2/3", 0.2771], ["O", "6i", 0.1796, 0.8204, 0.2067], ["F", "2d", "1/3", "2/3", 0.549]], "relaxed_in": "r²SCAN+rVV10", "starting_structure": "a calculated one, made by putting other elements into a structure from the Materials Project or the Crystallography Open Database and relaxing it with the learned potential PET-OMat"}, "values": {"conductivity_W_per_m_K": null}, "ground_state": {"method": "r²SCAN+rVV10", "program": "dft", "energy_above_hull_meV_per_atom": 0, "magnetic_order": "none"}, "notes_on_the_results": {"notes": ["The conductivity isn't settled, since the calculation gives its phonons a mean width of 32.2% of their frequencies, counting none as over 100%, which is too wide for the method, whose limit is 8%. That width may be the method's error, since the crystal has stiff bonds, with phonons up to 1305 cm⁻¹, and where such bonds swing, as in a molecular ion, this method can overstate four-phonon scattering. Without four-phonon scattering, whose calculated rates are unsure once they are so high, the mean width would be 6.7%. The fitted force constants give no imaginary phonon.", "Much of the heat would pass by tunnelling between modes, which this method overestimates in a crystal of weakly bound layers, chains or molecules. The solution itself came to 1.36 W/(m K), as a mean over directions. That and the figures below may be far off, and count as no values. In our tests, crystals that were too anharmonic mostly came out at 0.4 to 0.9 times their measured conductivities, but CuI at 4 times. The force constants were fitted to the forces in 92 randomly displaced supercells, with Born charges found by perturbation theory with r²SCAN.", "By direction, the solution came to 1.50 W/(m K) in the plane of a and b, and 1.08 along c. The lowest isn't settled, since much of it is tunnelling between modes, which this method overestimates across weakly bound layers or chains.", "The heat capacity is 2.66 MJ/(m³ K). In displacements as large as classical thermal motion's, the cubic forces are 20% of the harmonic ones. The strongest bonds set that figure, which says little of a loosely held atom. Over all the modes, most of which carry little heat, the phonons' widths are on average 32.2% of their frequencies, and would be 6.7% without four-phonon scattering. Four-phonon collisions make 53% of the scattering of those that carry the heat.", "Half of the heat is carried by phonons below 149 cm⁻¹, and nine tenths below 500, in a spectrum that reaches 1305 and whose widest gap runs from 598 to 890. Half is carried by free paths of over 0.41 nm, in modes that hold 5.7% of the heat capacity. Half is carried by phonons that are faster than 2.7 km/s, and half by those that live longer than 0.19 ps. These medians follow whichever modes still carry the heat, so more scattering can raise them.", "By frequency, in steps of 100 cm⁻¹ from zero, the shares of the heat are 34, 20, 17, 16, 3 and 6%, with 4% above 600. By branch, counted from the lowest at each wavevector, the first 6 carry 6, 4, 12, 4, 9 and 16%, and the other 27 together 49%.", "These are the 8 modes with the largest shares of the heat on this mesh of 729 wavevectors, each with its number of equivalent wavevectors, its frequency, speed and lifetime, and their joint share: branch 5 at q = (1/9, 0, 0), ×6, 57 cm⁻¹, 6.9 km/s, 0.44 ps, 4.1%; branch 1 at q = (1/9, 0, 0), ×6, 21 cm⁻¹, 2.7 km/s, 1.6 ps, 2.3%; branch 3 at q = (1/9, 2/9, 1/3), ×12, 83 cm⁻¹, 3.9 km/s, 0.43 ps, 1.5%; branch 6 at q = (2/9, 1/9, 2/9), ×12, 119 cm⁻¹, 3.7 km/s, 0.38 ps, 1.2%; branch 3 at q = (1/9, 1/9, 1/9), ×12, 58 cm⁻¹, 3.8 km/s, 0.29 ps, 1.1%; branch 6 at q = (1/9, 1/9, 0), ×6, 90 cm⁻¹, 5.2 km/s, 0.29 ps, 1.1%; branch 6 at q = (2/9, 1/9, 1/9), ×12, 121 cm⁻¹, 3.7 km/s, 0.30 ps, 1.0%; branch 3 at q = (1/9, 2/9, 2/9), ×12, 78 cm⁻¹, 3.7 km/s, 0.31 ps, 1.0%. The modes nearest Γ also stand for the longer waves that the mesh misses, so their shares, and those of the lowest frequencies, depend on the mesh. The four-phonon rates are sampled at random, so the lifetime and share of a mode that is scattered mostly that way can be far off.", "It would be 67% higher without four-phonon scattering, the same with one isotope of each element, and the same by relaxation times. Tunnelling between modes gives 83% of it, or 1.1 W/(m K), which is left out of the shares of the heat above. In grains of 100 nm, whose walls scatter every phonon, it is 1.36 W/(m K), or 100% as much. That includes 1.1 W/(m K) of tunnelling, which was calculated again with the walls' scattering added to the modes' widths. Of the heat in those grains, tunnelling aside, half is carried below 151 cm⁻¹ and nine tenths below 500, and the lowest three branches carry 22%. Tunnelling isn't calculated again for the mean values without four-phonon scattering and with one isotope of each element, but is held at 1.1 W/(m K).", "By the fitted force constants, the lowest optical mode at Γ is 23 cm⁻¹, with 78% of its kinetic energy on O and 14% on F; and the lowest mode of the waves that double the cell, at L, is 27 cm⁻¹, with 33% of its kinetic energy on F, 31% on Zr and 29% on O. Under 40 cm⁻¹ the fit can be off by tens of cm⁻¹, and can hide a weak instability. A mode can be low because its atoms are heavy, so these shares needn't show which atom is held most loosely.", "At 600 K its phonons are strongly damped. Heat then also shifts their frequencies, which is left out, and can change the value by a third or more. The widths and the four-phonon share may be too high, and the conductivity too low, since the crystal has stiff bonds, with phonons up to 1305 cm⁻¹, and where such bonds swing, as in a molecular ion, this method can overstate four-phonon scattering.", "In its harmonic spectrum, by frozen waves, a mode at Γ or on the zone's boundary is too soft, beside the calculation's noise, to be sure of its frequency or that it's real.", "The remaining notes are on the crystal's structure and ground state.", "The crystal's relaxation moved far from the starting structure."]}, "run_times": {"this_property": ["Drawing of randomly displaced supercells: 1 s on 4 vCPUs (Intel Xeon).", "r²SCAN+rVV10 single point, 76 runs: from 6 s (44 atoms, 2×2×2 k-mesh) to 12 s (44 atoms, 12 k-points) on 16 vCPUs (AMD EPYC), summing to 11 min.", "r²SCAN+rVV10 single point, 20 runs: from 11 s (33 atoms, 12 k-points) to 17 s (44 atoms, 6 k-points) on 4 vCPUs (AMD EPYC), summing to 4.7 min.", "r²SCAN DFPT permittivity and Born charges with their ground state (11 atoms, 72 k-points, further k-points of its own for the field's response): 13 s on 16 vCPUs (AMD EPYC).", "phono3py and FourPhonon, phonon Boltzmann transport with three-phonon scattering and randomly sampled four-phonon processes, after a fit of force constants to given forces (11 atoms, 729 three-phonon q-points): 2.8 min on 16 vCPUs (AMD EPYC).", "Together these used 4.0 vCPU-hours."]}}